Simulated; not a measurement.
{"formula": "CrNb2Te2Se4", "space_group": "P1", "property": "relaxed structure and formation energy", "method": {"name": "r²SCAN+rVV10", "program": "dft", "known_error": "On layered crystals in our tests, it missed measured formation enthalpies by 0.08 eV per atom and volumes by 1.9% on average. Its competing phases and elements may have used any of our builds. Put on one zero, their energies agreed within 0.13 meV per atom in nine of ten, but about one magnetic run in fifty ended in another state."}, "notes": ["A learned potential took the relaxation's first steps, and DFT finished it. No distortion of lower symmetry was looked for, except any that an order of spins or orbitals brings, so the crystal may be unstable against one.", "The values with spin–orbit coupling rest on a further run, with no atom moved and the spins started along c. All the others leave it out.", "The hull is built from a list of measured and predicted phases of these elements, in the same method. Most of those were relaxed by a learned potential and then loosely by DFT, which in a few left the potential's cell as it was.", "In our tests the cohesive energies of 22 transition metals missed by 0.4 eV per atom on average, and a compound carries its elements' errors in proportion.", "The states at the Fermi level are averaged over about 0.1 eV.", "A label such as Cr1 counts that element's sites, in the structure's order.", "Our list of phases has no other structure of this formula, so none was compared.", "Without a U, r²SCAN+rVV10 can turn an insulating sulfide or selenide with moments into a metal, as r²SCAN did GaV₄S₈ in our tests, though most such metals had no gap in HSE06 either.", "r²SCAN+rVV10 can give a metal moments that are too large, or that the real one lacks, and can choose the wrong order."], "values": {"formation_energy_eV_per_atom": -0.734, "energy_above_hull_meV_per_atom": 81, "cohesive_energy_eV_per_atom": 4.41, "band_gap_eV": 0.0, "states_at_fermi_level_per_eV_per_atom": 0.51, "unenhanced_sommerfeld_coefficient_mJ_per_K2_per_mol_of_atoms": 1.21, "density_g_per_cm3": 6.33, "volume_Å3_per_atom": 23.57, "magnetic_order": "antiferromagnetic", "kind_of_order_is_decided_in_this_method": true, "net_moment_μB_per_formula_unit": 0.0, "formation_energy_with_spin_orbit_eV_per_atom": -0.733, "band_gap_with_spin_orbit_eV": 0.0, "states_at_fermi_level_with_spin_orbit_per_eV_per_atom": 0.55, "dimensions_of_bonding": 2, "is_polar": true, "nearest_neighbours_Å": {"Nb–Se": 2.59, "Cr–Te": 2.69}, "neighbours": {"Cr1 and Cr2": "6 Te at 2.69 to 2.71 Å [CrTe₆ trigonal prism]", "Nb1, Nb2, Nb3 and Nb4": "6 Se at 2.59 to 2.62 Å and 6 Nb at 3.40 to 3.58 Å [NbSe₆ trigonal prism]", "Te1, Te2, Te3 and Te4": "3 Cr at 2.69 to 2.71 Å", "Se1, Se2, Se3, Se4, Se5, Se6, Se7 and Se8": "3 Nb at 2.59 to 2.62 Å"}, "shortest_distances_of_other_pairs_Å": {"Cr–Cr": 3.48}, "lowest_mixture_of_other_formulas": [{"formula": "CrNb3Se6", "space_group": "P6_322", "share_of_atoms": 0.617, "formation_energy_eV_per_atom": -1.038, "structure_is_from": "the Materials Project"}, {"formula": "NbTe4", "space_group": "P4/ncc", "share_of_atoms": 0.185, "formation_energy_eV_per_atom": -0.385, "structure_is_from": "the Materials Project"}, {"formula": "Cr2Se3", "space_group": "R-3", "share_of_atoms": 0.123, "formation_energy_eV_per_atom": -0.834, "structure_is_from": "the Materials Project"}, {"formula": "Te", "share_of_atoms": 0.074}], "energy_above_that_mixture_meV_per_atom": 81}, "structure": {"cell": {"a": 3.493, "b": 6.036, "c": 20.219, "alpha": 87.18, "beta": 85.06, "gamma": 89.97}, "sites": [["Cr", "1a", 0, 0, 0], ["Cr", "1a", 0.4946, 0.4999, 0], ["Nb", "1a", 0.1659, 0.7176, 0.6609], ["Nb", "1a", 0.3283, 0.117, 0.339], ["Nb", "1a", 0.6666, 0.2341, 0.6608], ["Nb", "1a", 0.8275, 0.5998, 0.3391], ["Te", "1a", 0.0426, 0.6804, 0.9107], ["Te", "1a", 0.4515, 0.151, 0.0892], ["Te", "1a", 0.5408, 0.1803, 0.9106], ["Te", "1a", 0.954, 0.6512, 0.0893], ["Se", "1a", 0.1256, 0.0446, 0.742], ["Se", "1a", 0.2064, 0.071, 0.5799], ["Se", "1a", 0.2878, 0.7633, 0.42], ["Se", "1a", 0.3684, 0.7897, 0.258], ["Se", "1a", 0.6251, 0.5467, 0.7445], ["Se", "1a", 0.7085, 0.5746, 0.5774], ["Se", "1a", 0.7858, 0.2593, 0.4226], ["Se", "1a", 0.8692, 0.2876, 0.2554]], "relaxed_in": "r²SCAN+rVV10", "before_relaxation": {"source": "a calculated one from the Alexandria database", "space_group": "P3m1", "cell": {"a": 3.481, "c": 21.868}, "sites": [["Cr", "1a", 0, 0, 0], ["Nb", "1a", 0, 0, 0.3547], ["Nb", "1b", "1/3", "2/3", 0.6758], ["Te", "1b", "1/3", "2/3", 0.0783], ["Te", "1b", "1/3", "2/3", 0.9216], ["Se", "1a", 0, 0, 0.5987], ["Se", "1a", 0, 0, 0.7527], ["Se", "1b", "1/3", "2/3", 0.2776], ["Se", "1b", "1/3", "2/3", 0.4316]]}}, "notes_on_the_results": {"notes": ["The crystal's structure is within 0.1 Å of space group Cm.", "The crystal's relaxation began in space group P3m1 with 9 atoms in the primitive cell, and didn't keep that symmetry.", "Through its 6 Te, each Cr shares edges with 6 Cr. Through its 6 Se, each Nb shares edges with 6 Nb.", "The strongest bonds, judged by their lengths, form layers, and the shortest contact between those is Se–Se at 3.73 Å.", "The formation energy is relative to antiferromagnetic bcc Cr, bcc Nb, trigonal Te and trigonal Se."]}, "run_times": {"relaxation_and_ground_state": ["The learned potential PET-OMat, first guess at the structure, which DFT may not use (9 atoms): 8 s on 4 vCPUs (AMD EPYC).", "r²SCAN+rVV10 single point, 4 runs (9 atoms): from 12 s (242 k-points, light settings) to 23 s (144 k-points, spin-polarised, light settings) on 4 vCPUs (AMD EPYC), summing to 67 s.", "r²SCAN+rVV10 single point, 41 runs (spin-polarised, light settings): from 8 s (9 atoms, 242 k-points) to 3.4 min (36 atoms, 144 k-points) on 16 vCPUs (AMD EPYC), summing to 38 min.", "r²SCAN+rVV10 relaxation, 11 runs (spin-polarised): from 13 s (9 atoms, 225 k-points, 2 steps) to 14 min (36 atoms, 48 k-points, 18 steps) on 16 vCPUs (AMD EPYC), summing to 45 min.", "r²SCAN+rVV10 single point with band energies (36 atoms, 112 k-points, bands at 184 k-points, spin-polarised): 12 min on 16 vCPUs (AMD EPYC).", "r²SCAN+rVV10 single point with density of states (36 atoms, 30 k-points, 240-point k-mesh for the density of states, spin-polarised): 3.7 min on 16 vCPUs (AMD EPYC).", "r²SCAN+rVV10+SOC single point with density of states (36 atoms, 30 k-points, 240-point k-mesh for the density of states): 17 min on 16 vCPUs (AMD EPYC).", "Together these used 31 vCPU-hours."]}}